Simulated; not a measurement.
{"formula": "YPd3Sb2", "space_group": "C2/m", "property": "relaxed structure and formation energy", "method": {"name": "r²SCAN", "program": "dft", "known_error": "On compounds other than oxides and halides in our tests, it missed measured formation enthalpies by 0.06 eV per atom and volumes by 1.6% on average. Its competing phases and elements may have used any of our builds. Put on one zero, their energies agreed within 0.13 meV per atom in nine of ten, but about one magnetic run in fifty ended in another state."}, "notes": ["The values with spin–orbit coupling rest on a further run, with no atom moved. All the others leave it out.", "The hull is built from a list of measured and predicted phases of these elements, in the same method. Most of those were relaxed by a learned potential and then loosely by DFT, which in a few left the potential's cell as it was.", "In our tests the cohesive energies of 22 transition metals missed by 0.4 eV per atom on average, and a compound carries its elements' errors in proportion.", "The states at the Fermi level are averaged over about 0.1 eV.", "A label such as Y1 counts that element's sites, in the structure's order.", "The formation energy is relative to hcp Y (ferromagnetic in r²SCAN, unlike the real metal; the moments lower that metal by about 40 meV per Y atom), fcc Pd (ferromagnetic in r²SCAN, unlike the real metal; the moments lower that metal by about 10 meV per Pd atom) and rhombohedral Sb.", "Our list of phases has no other structure of this formula, so none was compared."], "values": {"formation_energy_eV_per_atom": -0.783, "energy_above_hull_meV_per_atom": 62, "cohesive_energy_eV_per_atom": 4.37, "band_gap_eV": 0.0, "states_at_fermi_level_per_eV_per_atom": 0.35, "unenhanced_sommerfeld_coefficient_mJ_per_K2_per_mol_of_atoms": 0.82, "density_g_per_cm3": 8.88, "volume_Å3_per_atom": 20.32, "magnetic_order": "none", "formation_energy_with_spin_orbit_eV_per_atom": -0.777, "band_gap_with_spin_orbit_eV": 0.0, "states_at_fermi_level_with_spin_orbit_per_eV_per_atom": 0.35, "dimensions_of_bonding": 3, "is_polar": false, "nearest_neighbours_Å": {"Pd–Sb": 2.57, "Y–Pd": 3.11, "Y–Sb": 3.22}, "neighbours": {"Y1": "6 Pd (4 at 3.11 and 2 at 3.21 Å) and 6 Sb (2 at 3.27 and 4 at 3.32 Å)", "Y2": "6 Sb (2 at 3.22, 2 at 3.28 and 2 at 3.36 Å) and 9 Pd at 3.37 to 3.68 Å", "Pd1": "4 Sb (2 at 2.59 and 2 at 2.79 Å), 4 Pd at 3.01 Å and 4 Y at 3.66 Å", "Pd2 and Pd5": "4 Sb at 2.66 to 2.79 Å, 5 Pd at 2.85 to 3.21 Å and 2 Y at 3.11 to 3.47 Å", "Pd3": "4 Sb (1 at 2.57, 1 at 2.61 and 2 at 2.71 Å), 5 Pd (1 at 2.91, 2 at 3.05 and 2 at 3.21 Å) and 3 Y (2 at 3.37 and 1 at 3.62 Å)", "Pd4": "4 Sb (1 at 2.60, 1 at 2.62 and 2 at 2.68 Å), 3 Pd (1 at 2.85 and 2 at 3.11 Å) and 3 Y (2 at 3.37 and 1 at 3.68 Å)", "Sb1": "6 Pd at 2.61 to 2.74 Å and 3 Y (1 at 3.27 and 2 at 3.36 Å)", "Sb2": "7 Pd at 2.57 to 2.79 Å and 2 Y at 3.28 Å", "Sb3": "5 Pd (1 at 2.60, 2 at 2.66 and 2 at 2.79 Å) and 4 Y (2 at 3.22 and 2 at 3.32 Å)"}, "shortest_distances_of_other_pairs_Å": {"Sb–Sb": 3.38}, "lowest_mixture_of_other_formulas": [{"formula": "Pd2Sb", "space_group": "Cmc2_1", "share_of_atoms": 0.5, "formation_energy_eV_per_atom": -0.446, "structure_is_from": "the Materials Project"}, {"formula": "YPdSb", "space_group": "F-43m", "share_of_atoms": 0.5, "formation_energy_eV_per_atom": -1.244, "structure_is_from": "the Materials Project"}], "energy_above_that_mixture_meV_per_atom": 62}, "structure": {"cell": {"a": 17.463, "b": 4.261, "c": 10.277, "beta": 106.96}, "sites": [["Y", "2a", 0, 0, 0], ["Y", "4i", 0.1606, 0, 0.7046], ["Pd", "2d", 0, 0.5, 0.5], ["Pd", "4i", 0.0427, 0, 0.3257], ["Pd", "4i", 0.2166, 0, 0.3922], ["Pd", "4i", 0.3179, 0, 0.0331], ["Pd", "4i", 0.3899, 0, 0.8172], ["Sb", "4i", 0.195, 0, 0.1304], ["Sb", "4i", 0.3621, 0, 0.5458], ["Sb", "4i", 0.457, 0, 0.2164]], "relaxed_in": "r²SCAN", "before_relaxation": {"source": "a guess, made by putting other elements into a known structure and scaling its cell", "space_group": "C2/m", "cell": {"a": 17.336, "b": 4.329, "c": 10.348, "beta": 106.77}, "sites": [["Y", "2a", 0, 0, 0], ["Y", "4i", 0.158, 0, 0.703], ["Pd", "2d", 0, 0.5, 0.5], ["Pd", "4i", 0.0453, 0, 0.3422], ["Pd", "4i", 0.2152, 0, 0.3847], ["Pd", "4i", 0.3287, 0, 0.0385], ["Pd", "4i", 0.378, 0, 0.806], ["Sb", "4i", 0.1989, 0, 0.1213], ["Sb", "4i", 0.359, 0, 0.546], ["Sb", "4i", 0.4672, 0, 0.2222]]}}, "notes_on_the_results": {"notes": ["DFT reaches this structure both by itself and after a learned potential has taken the relaxation's first steps. No distortion of lower symmetry was looked for, except any that an order of spins or orbitals brings, so the crystal may be unstable against one.", "No lower state came from starting with parallel spins."]}, "run_times": {"relaxation_and_ground_state": ["The learned potential PET-MAD, first guess at the structure, which DFT may not use (18 atoms): 13 s on 4 vCPUs (AMD EPYC).", "r²SCAN single point, 2 runs (18 atoms, 36 k-points, spin-polarised): 43 to 50 s each on 4 vCPUs (Intel Xeon).", "r²SCAN single point, 4 runs (18 atoms): from 12 s (96 k-points, light settings) to 33 s (288 k-points) on 16 vCPUs (Intel Xeon), summing to 88 s.", "r²SCAN relaxation, 2 runs (18 atoms, 6 steps): 26 s (120 k-points) and 31 s (60 k-points) on 16 vCPUs (Intel Xeon).", "r²SCAN single point with band energies (18 atoms, 144 k-points, bands at 204 k-points): 81 s on 16 vCPUs (Intel Xeon).", "r²SCAN single point with density of states (18 atoms, 60 k-points, 480-point k-mesh for the density of states): 33 s on 16 vCPUs (Intel Xeon).", "r²SCAN+SOC single point with density of states (18 atoms, 60 k-points, 480-point k-mesh for the density of states): 2.0 min on 16 vCPUs (Intel Xeon).", "Together these used 1.8 vCPU-hours."]}}